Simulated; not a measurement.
{"formula": "LaInWO6", "space_group": "P-31c", "property": "orbital make-up of the electronic states", "method": {"name": "r²SCAN, with Löwdin's projections of the states", "program": "our DFT code", "known_error": "In our tests on 61 crystals, our DFT code and VASP agreed within 0.05 eV on a centre and 1 point on a share nine times in ten, but another choice of orbitals often changes a share by 10 to 60% of itself, and typically moves a centre by 0.1 eV, or by 0.3 for an early metal's d and 0.7 for a metal's p."}, "notes": ["Our DFT code projects the states on free atoms' orbitals, made orthogonal by Löwdin's method, and our own script averages over energy, so counts and shares are approximate.", "A shell's centre is the mean energy of the middle 80% of its filled states, over all its element's atoms, and its marks are the means around their 10% and 90% points. Its count includes its share of the bonds, so a formally empty shell has one too.", "What a shell has below the lowest energy that is counted, as in the 2s bands of N, O and F, is left out, so its count can be short.", "Energies are from the valence-band top, and states are counted down to −12 eV, or −17 for In 5s. A shell may have gaps between its marks, so its centre is a mean and needn't be a level. Weight in a distant band can pull a mark far out, and the centre too.", "The shares of the highest filled and the lowest empty state are means over any states that are degenerate with them. Those within 0.3 eV can differ, since a flatter band nearby can outweigh that state.", "The rest of the states lies in shells that aren't named, such as most elements' outer s, or in no orbital, as between the atoms. Most metals' empty p shells aren't projected on, so their neighbours' counts and shares take in part of that weight.", "The d shell of La is wide enough to take in part of the neighbours' states, so its weight in the filled states can be too high.", "The f shell of La is empty in the free atom, so its count is mixed in from other states, and its weight in the filled states depends much on the projection.", "These states are calculated without spin–orbit coupling, which would split In 5p and W 5d.", "The remaining notes are on the crystal's structure and ground state.", "In a wide-gap oxide of Ti, V, Nb, Ta, Mo or W, the gap in r²SCAN is typically 0 to 15% below the measured edge of absorption, by our tests."], "structure": {"cell": {"a": 5.408, "c": 10.158}, "sites": [["La", "2b", 0, 0, 0], ["In", "2c", "1/3", "2/3", 0.25], ["W", "2d", "2/3", "1/3", 0.25], ["O", "12i", 0.0318, 0.3835, 0.6419]], "relaxed_in": "r²SCAN", "starting_structure": "a calculated one from the Alexandria database"}, "values": {"filled_shells": {"La 5d": {"electrons_per_atom": 1.0, "centre_eV": -2.53, "lower_mark_eV": -4.6, "upper_mark_eV": -0.7}, "La 4f": {"electrons_per_atom": 0.2, "centre_eV": -1.45, "lower_mark_eV": -3.8, "upper_mark_eV": -0.2}, "In 5s": {"electrons_per_atom": 0.5, "centre_eV": -4.59, "lower_mark_eV": -5.4, "upper_mark_eV": -2.0}, "In 5p": {"electrons_per_atom": 0.6, "centre_eV": -3.12, "lower_mark_eV": -4.5, "upper_mark_eV": -1.1}, "W 5d": {"electrons_per_atom": 3.0, "centre_eV": -4.0, "lower_mark_eV": -5.0, "upper_mark_eV": -2.2}, "O 2p": {"electrons_per_atom": 4.8, "centre_eV": -1.91, "lower_mark_eV": -4.4, "upper_mark_eV": -0.3}}, "shares_within_0.3_eV_of_the_valence_band_top_percent": {"O 2p": 94, "La 5d": 1, "La 4f": 1, "the rest": 3}, "shares_within_0.3_eV_of_the_conduction_band_bottom_percent": {"W 5d": 58, "O 2p": 15, "In 5s": 12, "La 5d": 8, "La 4f": 1, "the rest": 5}, "shares_of_the_highest_filled_state_percent": {"O 2p": 96, "La 5d": 1, "the rest": 3}, "shares_of_the_lowest_empty_state_percent": {"W 5d": 59, "La 5d": 13, "In 5s": 13, "O 2p": 9, "the rest": 6}}, "ground_state": {"method": "r²SCAN", "program": "our DFT code", "energy_above_hull_meV_per_atom": 97, "magnetic_order": "none"}, "run_times": {"this_property": ["Our DFT code, r²SCAN single point with density of states (18 atoms, 108 k-points, 864-point k-mesh for the density of states): 19 s on 16 vCPUs (AMD EPYC)."]}}